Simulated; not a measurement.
{"stack_from_the_bottom_up": "Ir(111) | 7 atomic planes of Ta-terminated rock-salt TaN(111) | Ir(111)", "subject": "The electrical resistance and the adhesion of a thin crystalline layer between two conductors, as at the floor of a via in a chip's wiring.", "series": ["Conductors on both sides of 7 atomic planes of Ta-terminated rock-salt TaN(111) (what changes is the conductor, and with it the match of the lattices)", "Films of Ta-terminated rock-salt TaN(111) between two crystals of Ir(111) (what changes is the film's thickness)", "Liners between two crystals of Ir(111) (what changes is the liner, which is one sheet, a film of about 1 nm, or a few such films)"], "method": {"structure": "Plane-wave PAW r²SCAN in our DFT code, at 0 K, with a smooth cutoff centred on 570 eV and no spin–orbit coupling. The slab has 61 atoms and 25 Å², with vacuum beyond it and a dipole correction. Its crystals share one plane lattice, at which each bulk was relaxed along the normal. Each lead's outer planes keep that bulk's spacing, and the upper ones move as one block. The rest was relaxed with 28 k-points in the plane and 0.2 eV of Gaussian smearing, without spin.", "search": "The learned potentials PET-MAD-XS and PET-MAD proposed forms, in 360 relaxations and short anneals. Those varied each crystal's translation and twin, and the number of each lead's atoms at its face (by whole formula units), which come from or go to its bulk. 2 of 2 independent searches ended within 0.01 J/m² of PET-MAD's lowest. r²SCAN relaxed 4 forms, and the lowest that kept both leads' crystals whole is given, whose start PET-MAD had put 0.02 J/m² over its own. The faces, their terminations and orientation, and the repeat were chosen, and not searched. The interfaces were kept sharp, so mixing and reaction weren't tried. A separate search, which let N move, follows the structure.", "resistance": "Landauer transmission at zero bias between two semi-infinite perfect crystals, from plane-wave PAW DFT in our DFT code, in r²SCAN, PBEsol, LAK (the meta-GGA of Lebeda, Aschebrock and Kümmel) and PBEsol+SOC (with spin–orbit coupling), all on one structure. The junction's potential comes from a slab of 101 atoms, with about 15 Å or more of each crystal, k-points that span 38 Å or more, a Gaussian smearing of 0.1 eV and no search for lower electronic states. Each crystal's potential comes from a bulk run of its own. The plane waves fade out smoothly around 570 eV in r²SCAN, 480 eV in PBEsol, 570 eV in LAK and 480 eV in PBEsol+SOC. The conductance per area, G, is averaged over the electrons' energies at 300 K, with the atoms at rest, and is summed over 202 inequivalent k-points in r²SCAN, on a fixed mesh of 20×20. With G₁ and G₂ the perfect crystals' ballistic conductances, the specific resistance is 1/G − (1/G₁ + 1/G₂)/2, a formula that takes the arriving electrons' directions to be randomised. 1 fΩ m² is 10⁻¹⁵ Ω m².", "adhesion": "The work of adhesion parts two materials. A bare lead is left with a perfect, pure face, for which any atoms come from or go to its bulk, and a film stays on its other side. The stack has the same layers from both ends, so only its upper side was parted. Each half keeps the stack's plane lattice, and was shaken and relaxed by r²SCAN, with no search for reconstructions. The energies are single points with 66 k-points and 0.15 eV of smearing, extrapolated to none, each with a search for lower electronic states, which tries other magnetic orders in r²SCAN only. PBEsol and RPBE use r²SCAN's structures, scaled evenly to their own mean volume of the two leads."}, "checks_and_errors": {"resistance": "This method missed its lab check. On sharp joins of 27 pairs of elemental metals, the main method differed from the resistances measured in cold, mostly sputtered multilayers by a factor of 1.8 on average, with 16 too high, and several off by over threefold. A magnet counted by a quarter of the sum of its two spins' resistances. Without the 4 pairs that mix most in those samples the mean factor was 1.6. Where two pairs' measurements differ by over 75%, it ordered them rightly 83% of the time. Through a layer of h-BN it was many orders of magnitude under the one measurement, whose transferred sheet may not have been in clean contact. We found no usable measurement for a conducting liner, a residue or a compound's join. As a second code, SIESTA with TBtrans repeated 88 of our smaller junctions in PBEsol, on the same structures and by the same formula. Of those, 53 had a liner or residue, and 81 were drawn at random. It gave no result on 2 more. It hadn't finished 2 more. Our DFT code's whole resistance differed from SIESTA's by a median 1.9%, and by at most 17%.", "adhesion": "Works of adhesion missed our lab check, on 12 similar pairs, nearly all with Cu. Clean cells at 0 K differed from the measurements, most of which were made hot, by 99% of their size on average (10 too high).", "our_tests_of_these_stacks": "In 12 stacks, longer leads with refined k-points moved the resistance by under 4%, but by 9% through graphene. In eight, denser k-points moved the work by under 1%. Relaxing 4 Å more of each lead moved the work by up to 3%, and the resistance by up to 4% in six joins and by 5, 9 and 21% through three crystalline films. In 11 such stacks drawn at random, a search of twice the effort from another seed found a form over 0.01 J/m² lower once, by 0.08 J/m². The match matters more: Mo(001) | TiN(001) | Mo(001) had about three times the resistance and twice the adhesion with Mo[100] along TiN[110], atom for atom, as with their cube axes aligned, at 8:9 cells.", "limits": "The film has no vacancies or grain boundaries, and its atoms are at rest, so it lacks a real film's own resistivity, and its resistance needn't rise with its thickness. A real liner is often amorphous, off its formula or oxidised. A small repeat has no widely spaced misfit dislocations, and fixes the crystals' orientation and strain. The given work keeps TaN's Ta face ideal, both in the stack and bare, though the bare face is only a local minimum. "}, "layers_in_r²SCAN": {"lower Ir": {"crystal": "fcc", "surface_cells": 4, "principal_strains_in_the_plane_percent": [-0.3, -0.3], "strain_along_the_normal_percent": 0.2}, "TaN": {"crystal": "rock salt", "surface_cells": 3, "principal_strains_in_the_plane_percent": [0.7, 0.7], "height_from_its_lowest_atom_to_its_highest_A": 7.61, "mean_and_largest_distance_of_an_atom_from_its_crystal's_site_A": [0.14, 0.24], "least_angle_between_its_closest_rows_of_metal_atoms_and_those_of_the_crystal_below_deg": 30}, "upper Ir": {"crystal": "fcc", "surface_cells": 4, "principal_strains_in_the_plane_percent": [-0.3, -0.3], "strain_along_the_normal_percent": 0.2, "least_angle_between_its_closest_rows_of_metal_atoms_and_those_of_the_crystal_below_deg": 30, "orientation": "the lower lead's, turned by 180° about the normal"}, "atoms_added_to_the_lower_and_the_upper_lead's_perfect_face": [0, 0]}, "resistance": {"by_method": {"r²SCAN": {"specific_resistance_fOhm_m2": 1.25, "conductance_per_fOhm_m2": 0.5602, "perfect_crystal's_ballistic_conductance_per_fOhm_m2": 1.88, "percent_of_channels_reflected": 70.2, "change_in_the_resistance_on_every_other_k_point_percent": -0.6}, "PBEsol": {"specific_resistance_fOhm_m2": 1.18, "conductance_per_fOhm_m2": 0.586, "perfect_crystal's_ballistic_conductance_per_fOhm_m2": 1.9, "percent_of_channels_reflected": 69.2, "change_in_the_resistance_on_every_other_k_point_percent": -0.2}, "LAK": {"specific_resistance_fOhm_m2": 1.31, "conductance_per_fOhm_m2": 0.5414, "perfect_crystal's_ballistic_conductance_per_fOhm_m2": 1.85, "percent_of_channels_reflected": 70.8, "change_in_the_resistance_on_every_other_k_point_percent": -0.9}, "PBEsol+SOC": {"specific_resistance_fOhm_m2": 1.26, "conductance_per_fOhm_m2": 0.552, "perfect_crystal's_ballistic_conductance_per_fOhm_m2": 1.83, "percent_of_channels_reflected": 69.8, "change_in_the_resistance_on_every_other_k_point_percent": -1.9}}, "range_across_methods_as_percent_of_their_mean": 10.1, "what_it_adds_to_a_via_of_10_by_10_nm_in_r²SCAN_ohm": 12.5}, "adhesion": {"TaN | upper Ir": {"work_of_adhesion_J_m2": {"r²SCAN": 6.17, "PBEsol": 6.31, "RPBE": 5.33}, "work_functions_of_the_parted_faces_in_r²SCAN_eV": {"lower half": 4.93, "upper half": 5.57}}}, "with_copper_for_comparison": {"Cu(111) | 7 atomic planes of Ta-terminated rock-salt TaN(111) | Cu(111)": {"specific_resistance_fOhm_m2": {"r²SCAN": 2.15, "PBEsol": 2.08, "LAK": 2.22}, "least_work_of_adhesion_J_m2": {"r²SCAN": 4.02, "PBEsol": 4.27, "RPBE": 3.26}, "notes": ["These values are for the TaN's ideal Ta face. The lowest form that we found with N moved out from beneath such a face (2 N at the lower face and 2 N at the upper face, where each plane has 9 sites) is 0.63 J/m² lower in r²SCAN (8% of the two interfaces' summed works). Its resistance in fΩ m² is 3.26 in r²SCAN, 3.02 in PBEsol and 3.39 in LAK. Parting that form where it has such N takes 3.08 and 3.06 J/m² in r²SCAN, counted to bare TaN that keeps the moved N, and not to the ideal bare face, which mostly lies higher. That form also has the other twin and another number of atoms at a conductor's face."]}}, "bonds_and_charges_in_r²SCAN": {"lower Ir | TaN": {"spacing_of_the_two_first_layers_A": 2.22, "their_ranges_of_heights_A": [0.13, 0.03], "pairs_of_the_two_materials": {"Ir-N": {"shortest_A": 3.58}, "Ir-Ta": {"shortest_A": 2.47, "within_3.43_A": {"per_nm2": 47.2, "mean_A": 2.92}}}, "atoms_at_the_interface": {"lower Ir": {"Ir": {"atoms": 4, "mean_bader_charge_e": -0.47}}, "TaN": {"Ta": {"atoms": 3, "mean_bader_charge_e": 1.58}}}}, "TaN | upper Ir": {"spacing_of_the_two_first_layers_A": 2.22, "their_ranges_of_heights_A": [0.02, 0.13], "pairs_of_the_two_materials": {"N-Ir": {"shortest_A": 3.57}, "Ta-Ir": {"shortest_A": 2.47, "within_3.43_A": {"per_nm2": 47.2, "mean_A": 2.92}}}, "atoms_at_the_interface": {"TaN": {"Ta": {"atoms": 3, "mean_bader_charge_e": 1.58}}, "upper Ir": {"Ir": {"atoms": 4, "mean_bader_charge_e": -0.47}}}}, "the leads' deeper relaxed planes": {"lower Ir": {"Ir": {"atoms": 8, "mean_bader_charge_e": -0.01}}, "upper Ir": {"Ir": {"atoms": 8, "mean_bader_charge_e": -0.01}}}, "net_bader_charge_e_per_nm2": {"lower Ir": -7.6, "TaN": 15.2, "upper Ir": -7.6}}, "notes": ["These values are for the TaN's ideal Ta face. The lowest form that we found with N moved out from beneath such a face (1 N at the lower face, where each plane has 3 sites) is 0.87 J/m² higher in r²SCAN (14% of that interface's work). So small a repeat can't show whether a smaller share would gain."], "structure": {"about": "The relaxed slab. Its first 8 atoms and its next 8 are perfect crystal, which the lower and the upper lead continue.", "cell_A": [[5.4199, 0.0, 0.0], [-2.71, 4.6938, 0.0], [0.0, 0.0, 43.0]], "atoms_A": [["Ir", 0.0, 3.129, 8.724], ["Ir", 1.355, 0.782, 8.724], ["Ir", 2.71, 3.129, 8.724], ["Ir", 4.065, 0.782, 8.724], ["Ir", -1.355, 3.912, 6.5], ["Ir", 0.0, 1.565, 6.5], ["Ir", 1.355, 3.912, 6.5], ["Ir", 2.71, 1.565, 6.5], ["Ir", -0.842, 3.082, 34.176], ["Ir", 0.513, 0.735, 34.176], ["Ir", 1.868, 3.082, 34.176], ["Ir", 3.223, 0.735, 34.176], ["Ir", -2.197, 3.864, 36.4], ["Ir", -0.842, 1.518, 36.4], ["Ir", 0.513, 3.864, 36.4], ["Ir", 1.868, 1.518, 36.4], ["Ir", 4.059, 0.784, 15.516], ["Ir", 2.754, 3.059, 15.431], ["Ir", 1.273, 0.768, 15.414], ["Ir", 0.029, 3.193, 15.384], ["Ir", 2.691, 1.528, 13.14], ["Ir", 1.397, 3.916, 13.146], ["Ir", -0.018, 1.596, 13.148], ["Ir", -1.356, 3.909, 13.141], ["Ir", 1.355, 2.347, 10.928], ["Ir", 0.004, 4.683, 10.922], ["Ir", 4.055, 2.347, 10.922], ["Ir", 0.005, 0.009, 10.921], ["Ta", 2.266, 4.022, 17.651], ["Ta", -0.498, 2.316, 17.643], ["Ta", 2.326, 0.85, 17.669], ["N", 1.325, 2.438, 18.733], ["N", 4.079, 0.727, 19.092], ["N", -1.303, 3.945, 18.921], ["Ta", 0.537, 3.787, 20.297], ["Ta", 3.077, 2.357, 20.093], ["Ta", 0.558, 0.933, 20.17], ["N", -0.615, 2.22, 21.482], ["N", 2.281, 0.76, 21.455], ["N", 2.476, 3.982, 21.417], ["Ta", -1.218, 3.849, 22.809], ["Ta", 1.319, 2.426, 22.611], ["Ta", 4.011, 0.573, 22.728], ["N", 3.16, 2.26, 23.971], ["N", 0.489, 0.785, 23.812], ["N", 0.526, 3.774, 24.177], ["Ta", 2.355, 3.887, 25.257], ["Ta", -0.416, 2.185, 25.253], ["Ta", 2.242, 0.674, 25.237], ["Ir", 3.296, 0.73, 27.49], ["Ir", 1.826, 3.018, 27.514], ["Ir", 0.513, 0.729, 27.386], ["Ir", -0.874, 3.16, 27.473], ["Ir", 1.885, 1.481, 29.756], ["Ir", 0.515, 3.867, 29.746], ["Ir", -0.818, 1.55, 29.758], ["Ir", -2.231, 3.864, 29.762], ["Ir", 0.526, 2.302, 31.977], ["Ir", -0.845, 4.636, 31.979], ["Ir", 3.224, 2.299, 31.972], ["Ir", 1.864, 4.657, 31.977]]}, "forms_with_N_moved_into_an_interface": {"method": "A separate search moved N from the plane just beneath either Ta face into the interface, and left vacancies. An N counts as moved if it ends beyond the outer Ta plane's mean height. In 360 relaxations, the learned potentials PET-MAD-XS and PET-MAD varied how many moved, their places and the crystals' translation. r²SCAN relaxed their lowest form for 2 counts of moved N. The share between the two faces is the potentials' choice, and an energy covers both. N wasn't taken from deeper planes or dissolved in a neighbour, so a lower form may well exist, and no barrier was calculated. The single points, transmissions and partings are made as for the given form, and the last two only where this one is lower.", "r²SCAN_energy_over_the_lowest_ideal_form_on_the_relaxations'_k_points_J_m2": {"1 N at the lower face and 0 at the upper": 0.87, "1 N at the lower face and 1 at the upper": 1.65}, "the_lowest": {"form": "At lower Ir | TaN, 1 N, for a plane's 3, lies 0.9 Å beyond the mean height of the TaN's outer Ta plane, and 2.1 Å from the nearest atom (Ir) of the other material.", "single_point_energy_over_the_given_form_J_m2": {"r²SCAN": 0.87, "PBEsol": 0.9, "RPBE": 0.79}}}, "run_times": ["r²SCAN relaxation of a bulk crystal, in our DFT code, 2 runs (1 to 2 atoms): 6 to 7 s each on 8 vCPUs (AMD EPYC).", "r²SCAN relaxation of the bulk crystals on their common plane lattice, in our DFT code (2 atoms): 45 s on 8 vCPUs (AMD EPYC).", "search for the stack's forms with the learned potentials PET-MAD-XS and PET-MAD, 2 runs (61 atoms): 302 to 325 s each on 16 vCPUs (AMD EPYC, Intel Xeon).", "r²SCAN relaxation of the stack, in our DFT code, 4 runs (61 atoms): 608 to 791 s each on 16 vCPUs (AMD EPYC).", "r²SCAN single point, in our DFT code, 2 runs (41 to 61 atoms): 37 to 67 s each on one H200.", "r²SCAN relaxation of one of the parted halves, in our DFT code (41 atoms): 20 s on one H200.", "PBEsol relaxation of a bulk crystal, in our DFT code (1 atoms): 5 s on 8 vCPUs (AMD EPYC).", "PBEsol single point, in our DFT code, 2 runs (41 to 61 atoms): 20 to 30 s each on one H200.", "RPBE relaxation of a bulk crystal, in our DFT code (1 atoms): 5 s on 8 vCPUs (AMD EPYC).", "RPBE single point, in our DFT code, 2 runs (41 to 61 atoms): 21 to 33 s each on one H200.", "r²SCAN relaxation of one of the parted halves, in our DFT code (20 atoms): 39 s on 16 vCPUs (AMD EPYC).", "r²SCAN single point, in our DFT code (20 atoms): 410 s on 16 vCPUs (AMD EPYC).", "PBEsol single point, in our DFT code, 2 runs (20 to 61 atoms): 93 to 1,585 s each on 16 vCPUs (AMD EPYC, Intel Xeon).", "RPBE single point, in our DFT code (20 atoms): 127 s on 16 vCPUs (AMD EPYC).", "r²SCAN transmission in our DFT code (101 atoms): 50 s on one H200.", "PBEsol transmission in our DFT code (101 atoms): 48 s on one H200.", "LAK transmission in our DFT code (101 atoms): 63 s on one H200.", "PBEsol+SOC transmission in our DFT code (101 atoms): 185 s on one H200.", "search for forms with N moved into an interface with the learned potentials PET-MAD-XS and PET-MAD (61 atoms): 246 s on 16 vCPUs (Intel Xeon).", "r²SCAN relaxation of the stack, in our DFT code, 2 runs (61 atoms): 42 to 43 s each on one H100.", "r²SCAN single point, in our DFT code, in which at least one calculation stopped for want of memory: 830 s on 16 vCPUs (Intel Xeon).", "r²SCAN single point, in our DFT code (61 atoms): 109 s on one H100.", "RPBE single point, in our DFT code, in which at least one calculation stopped for want of memory: 239 s on 16 vCPUs (AMD EPYC).", "RPBE single point, in our DFT code (61 atoms): 48 s on one H100."]}